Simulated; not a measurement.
{"property": "hyperfine couplings of a paramagnetic defect, as ESR and ENDOR would see them", "host": "Hf₀.₅Zr₀.₅O₂ in hafnia's polar orthorhombic form, with Hf and Zr in alternate (001) planes", "formula": "HfZrO4", "defect": "Al on a site of Hf next to La on a site of Hf", "symbol": "Al_Hf–La_Hf", "charge": -1, "spin_S": "1/2", "method": "Every coupling is calculated by DFT, and not measured, in the plane-wave PAW program VASP 6.6.1 (a patched build), with the tensors as in Szász, Hornos, Marsman and Gali (Phys. Rev. B 88, 075202). Each is under its method's name: the screened hybrid HSE06; DD-PBE0, an unscreened hybrid with a share of 1/ε∞ = 0.205 of exact exchange (with ε∞ from r²SCAN in our DFT code); the meta-GGA r²SCAN; or the GGA PBEsol. With less exact exchange a trapped carrier tends to spread further. The cell has 144 sites, on r²SCAN's lattice from our DFT code, with the Γ point alone, a cutoff of 400 eV and the PAW files Al_GW, Hf_sv, La_GW, O and Zr_sv_GW. The starting structure and the spin came from an earlier search over sites, shapes and spins, in r²SCAN and HSE06 in our DFT code. HSE06 relaxed it at that spin, aiming at forces under 0.05 eV/Å. Each method was then made self-consistent at that one structure and spin, from HSE06's orbitals. The contact term includes VASP's perturbative term for the core's polarisation at O, which VASP finds with a GGA's potential in every method. It leaves out the frozen core's polarisation at Al, Hf, La and Zr. No quadrupole coupling is given for La and Hf, as the field gradient there depends too much on the PAW file or on spin–orbit coupling. The calculation is scalar-relativistic, with no spin–orbit coupling, and so has no g shift and no orbital term. It has no vibrations either. Nuclear spins, moments and abundances are from EasySpin's table, after Stone (IAEA INDC(NDS)-0658 and 0650).", "lab_check": "For nuclei other than transition-metal guests' own, the method passed its check against 73 measured couplings of 45 centres: HSE06's median error in a coupling's size was 7%, with 65 within 30%. DD-PBE0's was 7%, r²SCAN's 10% and PBEsol's 19%. HSE06's median error in 16 measured quadrupole couplings' sizes was 8%, and 58 of 71 centres had the point group of their source's model. Signs weren't checked, and many of the measured values were read from abstracts or from others' tables. Another 8 measured centres have no finished calculation.", "known_error": "In tests in HSE06 on a few centres, the largest coupling of the atom with the most spin changed by up to 7% in a cell twice as large (5 centres, in SiC, AlN, Si₃N₄ and HfO₂), by up to 3% with a higher cutoff and finer grids (9 centres), and by under 1% when relaxed further (10). In the first two of those tests, weaker couplings changed by up to 11% and 6%. All of those were at the Γ point. For five more centres in smaller cells of InGaZnO₄, In₂O₃ and ZnO, three of them at a mean-value point, the higher cutoff and finer grids changed none by over 4%. In narrower gaps the spin reaches further, and the errors are larger: for Se⁺ in Si, in PBEsol, 512 sites on a mesh changed the nearest Si's coupling by about 20%, and a weaker one by over a factor of two. Each PAW file was tested on a few small radicals or free ions, against all-electron X2C in PySCF in the same functional, with the coupling's operator by our own code. Each isotope below has VASP's error in a for the worst test with s-like spin, and for the worst with pure p or d spin, whose a comes from polarisation alone, where there was such a test. Those errors are percentages of the all-electron HSE06 value, and a positive one lies on the side away from zero. With p or d spin, much of r²SCAN's and PBEsol's difference from HSE06 in a is this error in the core's treatment, so b and the atoms' spins compare the functionals more fairly. The field gradients weren't tested in that way. Quadrupole couplings of B, Zn, Ga, Ge and In may be somewhat off. Searching 61 defects again, with three times the random moves, found a lower state at 7 of their 183 stable charges (4%).", "definitions": "Couplings are for H = S·A·I, with the state's whole spin S, and include the sign of the isotope's magnetic moment. The isotropic part a is the contact term. The axial part b is half of the dipolar principal value of largest size, so an axial tensor has a + 2b along its axis and a − b across it. At g = 2, 28.0 MHz splits a line by 1 mT. Vzz is the electric field gradient's principal value of largest size, and η is |Vxx − Vyy|/|Vzz|. In the methods other than HSE06, b and Vzz are from the principal values whose axes lie nearest to HSE06's. An atom's spin is the net spin, in electrons, of all the space that is nearer to it than to any other atom, so a vacancy's is shared among its neighbours. The parts by angular momentum are those within its PAW sphere, which misses much of a diffuse orbital and can take in some of a neighbour's. Places are in Å from the defect's middle. They and the axes are in the Cartesian frame of the primitive cell below. A small v is a vacancy.", "notes": ["In the search this charge was never the lowest, at any Fermi level in the gap, so it would be seen only out of equilibrium, as after light or irradiation.", "The quadrupole coupling of Al may be somewhat too small, through its PAW file.", "A small a of Zr is rough, and wasn't used in finding the point group. The couplings were calculated with VASP's fine grid doubled. "], "structure_in_HSE06": {"in_words": "One Al lies 0.35 Å from a 7-fold site of Hf, with 6 O at 1.88 to 2.02 Å. One La lies on a 7-fold site of Hf, with 8 O at 2.21 to 2.95 Å. Those two atoms are 3.91 Å apart.", "atoms_as_element_x_y_z_spin": ["Al 1.46 -1.30 0.10 -0.01", "La -1.46 1.30 -0.10 0.01", "O 0.70 0.09 -0.91 0.62", "O 1.76 -0.27 1.68 0.00", "O 2.51 -2.56 1.12 0.00", "O -0.05 -2.20 0.95 0.00", "O 2.88 -0.21 -0.80 0.35", "O 2.17 -2.53 -1.33 0.00", "O -2.39 -0.47 -1.03 0.00", "O -2.89 2.56 1.20 0.01", "O -0.82 0.42 1.99 0.00", "O -0.23 2.83 -1.46 0.00", "O -0.08 2.85 1.22 0.00", "O -3.11 2.54 -1.46 0.00", "O -0.57 -2.45 -1.60 0.00", "O -3.43 -0.17 1.53 0.00"]}, "spin_on_all_atoms_by_element": {"HSE06": {"Al": -0.01, "Hf": 0.0, "La": 0.01, "O": 1.01, "Zr": -0.01}, "DD-PBE0": {"Al": -0.01, "Hf": 0.0, "La": 0.01, "O": 1.01, "Zr": -0.01}, "r²SCAN": {"Al": -0.01, "Hf": 0.0, "La": 0.01, "O": 1.01, "Zr": -0.01}, "PBEsol": {"Al": -0.01, "Hf": 0.0, "La": 0.01, "O": 1.0, "Zr": -0.01}}, "isotopes": {"¹³⁹La": {"I": "7/2", "γ/2π_MHz/T": 6.061, "Q_barn": 0.2, "natural_abundance_percent": 99.91, "tests_on_radicals": {"with pure d spin": "none", "with s-like spin": {"all_electron_a_in_HSE06_MHz": 2920, "VASP's_error_percent": {"HSE06": -8, "r²SCAN": -11, "PBEsol": -17}}, "VASP's_error_in_b_in_HSE06_percent": -2}}, "²⁷Al": {"I": "5/2", "γ/2π_MHz/T": 11.103, "Q_barn": 0.1466, "natural_abundance_percent": 100.0, "tests_on_radicals": {"with s-like spin": {"all_electron_a_in_HSE06_MHz": 640, "VASP's_error_percent": {"HSE06": -1, "r²SCAN": -5, "PBEsol": 0}}, "with pure p spin": {"all_electron_a_in_HSE06_MHz": -118, "VASP's_error_percent": {"HSE06": 4, "r²SCAN": 11, "PBEsol": -4}}, "VASP's_error_in_b_in_HSE06_percent": 0}}, "¹⁷O": {"I": "5/2", "γ/2π_MHz/T": -5.774, "Q_barn": -0.0256, "natural_abundance_percent": 0.038, "tests_on_radicals": {"with s-like spin": {"all_electron_a_in_HSE06_MHz": -275, "VASP's_error_percent": {"HSE06": 3, "r²SCAN": 15, "PBEsol": 6}}, "with pure p spin": {"all_electron_a_in_HSE06_MHz": -58.8, "VASP's_error_percent": {"HSE06": 5, "r²SCAN": 69, "PBEsol": 19}}, "VASP's_error_in_b_in_HSE06_percent": 2}}, "¹⁷⁷Hf": {"I": "7/2", "γ/2π_MHz/T": 1.728, "Q_barn": 3.37, "natural_abundance_percent": 18.6, "tests_on_radicals": {"with pure d spin": "none", "with s-like spin": {"all_electron_a_in_HSE06_MHz": 511, "VASP's_error_percent": {"HSE06": 10, "r²SCAN": 10, "PBEsol": 12}}, "VASP's_error_in_b_in_HSE06_percent": -7}}, "⁹¹Zr": {"I": "5/2", "γ/2π_MHz/T": -3.975, "Q_barn": -0.176, "natural_abundance_percent": 11.22, "tests_on_radicals": {"with pure d spin": {"all_electron_a_in_HSE06_MHz": 241, "VASP's_error_percent": {"HSE06": 16, "r²SCAN": 58}}, "with s-like spin": {"all_electron_a_in_HSE06_MHz": -255, "VASP's_error_percent": {"HSE06": -12, "r²SCAN": -9, "PBEsol": -10}}, "VASP's_error_in_b_in_HSE06_percent": 0}}}, "about_the_shells": "No symmetry was imposed on the runs. The approximate point group has those of the crystal's operations that keep the nearby atoms within 0.07 Å (0.2 Å in a flexible network, if its bonds match), and the main spins and their couplings within 15%, in HSE06 or on a mesh if one was run. Spins and tensors are averaged over it, since the supercell and its k-point often have less symmetry than the defect. Where they split like nuclei by more than that, the group found is too low. A shell is the nuclei of one element that lie about as far from the defect's middle and whose principal values match within about 5% of the largest, by symmetry or by chance. Its values are their mean, and its place, neighbours and axis are those of one of them. Only the defect's own atoms, those with the most spin and the most strongly coupled are given, and none that lies nearly as close to the defect's image in the next cell. The values are for one frozen structure, whose spin can be gathered on fewer atoms than ESR finds. A real centre that hops or tunnels between like distortions shows their average, and one on another of the host's sites may differ.", "approximate_point_group": "C1", "shells": [{"nucleus": "¹³⁹La", "count": 1, "role": "the defect's own", "place_Å": "-1.46 1.30 -0.10", "from_the_nearest_atom_with_the_most_spin_Å": 2.6, "neighbours": "8 O at 2.21 to 2.95 Å", "spin_on_each_atom": {"HSE06": 0.009, "DD-PBE0": 0.009, "r²SCAN": 0.009, "PBEsol": 0.011}, "spin_in_its_sphere_in_HSE06": {"s": 0.001, "p": 0.006, "f": 0.001}, "isotropic_a_MHz": {"HSE06": 35.8, "DD-PBE0": 35.3, "r²SCAN": 44.2, "PBEsol": 29.9}, "axial_b_MHz": {"HSE06": 16.0, "DD-PBE0": 16.2, "r²SCAN": 17.6, "PBEsol": 18.0}, "principal_values_in_HSE06_MHz": [67.8, 19.9, 19.7], "axis_of_b_in_HSE06": "0.70 -0.59 -0.40"}, {"nucleus": "²⁷Al", "count": 1, "role": "the defect's own", "place_Å": "1.46 -1.30 0.10", "from_the_nearest_atom_with_the_most_spin_Å": 1.88, "neighbours": "6 O at 1.88 to 2.02 Å", "spin_on_each_atom": {"HSE06": -0.011, "DD-PBE0": -0.01, "r²SCAN": -0.01, "PBEsol": -0.007}, "spin_in_its_sphere_in_HSE06": {"s": -0.003, "p": -0.005, "d": -0.001}, "isotropic_a_MHz": {"HSE06": -30.6, "DD-PBE0": -29.3, "r²SCAN": -27.1, "PBEsol": -23.9}, "axial_b_MHz": {"HSE06": 0.87, "DD-PBE0": 0.86, "r²SCAN": 0.77, "PBEsol": 0.88}, "principal_values_in_HSE06_MHz": [-31.7, -31.2, -28.9], "axis_of_b_in_HSE06": "-0.43 0.80 -0.43", "quadrupole_coupling_eQVzz/h_MHz": {"HSE06": -5.31, "DD-PBE0": -5.34, "r²SCAN": -5.2, "PBEsol": -5.45}, "η_in_HSE06": 0.6}, {"nucleus": "¹⁷O", "count": 1, "role": "the one with the most spin in HSE06", "place_Å": "0.70 0.09 -0.91", "neighbours": "1 Al at 1.88 Å, 1 Zr at 2.28 Å and 1 La at 2.60 Å", "spin_on_each_atom": {"HSE06": 0.622, "DD-PBE0": 0.607, "r²SCAN": 0.584, "PBEsol": 0.526}, "spin_in_its_sphere_in_HSE06": {"s": 0.012, "p": 0.518}, "isotropic_a_MHz": {"HSE06": -58.8, "DD-PBE0": -54.0, "r²SCAN": -89.3, "PBEsol": -38.1}, "core's_part_of_a_in_HSE06_MHz": 83.4, "axial_b_MHz": {"HSE06": -96.9, "DD-PBE0": -94.6, "r²SCAN": -91.4, "PBEsol": -79.6}, "principal_values_in_HSE06_MHz": [-253, 38.2, 37.9], "axis_of_b_in_HSE06": "0.99 0.13 0.03", "quadrupole_coupling_eQVzz/h_MHz": {"HSE06": -9.93, "DD-PBE0": -9.61, "r²SCAN": -9.03, "PBEsol": -7.67}, "η_in_HSE06": 0.58}, {"nucleus": "¹⁷O", "count": 1, "place_Å": "2.88 -0.21 -0.80", "from_the_nearest_atom_with_the_most_spin_Å": 2.2, "neighbours": "1 Al at 2.00 Å, 1 Hf at 2.08 Å, 1 O at 2.20 Å and 1 Zr at 2.22 Å", "spin_on_each_atom": {"HSE06": 0.352, "DD-PBE0": 0.358, "r²SCAN": 0.361, "PBEsol": 0.365}, "spin_in_its_sphere_in_HSE06": {"s": 0.011, "p": 0.302}, "isotropic_a_MHz": {"HSE06": -69.6, "DD-PBE0": -65.4, "r²SCAN": -83.3, "PBEsol": -48.9}, "core's_part_of_a_in_HSE06_MHz": 49.3, "axial_b_MHz": {"HSE06": -57.7, "DD-PBE0": -58.4, "r²SCAN": -58.6, "PBEsol": -57.0}, "principal_values_in_HSE06_MHz": [-185, -12.5, -11.3], "axis_of_b_in_HSE06": "0.94 -0.30 0.15", "quadrupole_coupling_eQVzz/h_MHz": {"HSE06": -4.71, "DD-PBE0": -4.83, "r²SCAN": -4.82, "PBEsol": -4.84}, "η_in_HSE06": 0.21}, {"nucleus": "¹⁷⁷Hf", "count": 1, "place_Å": "3.86 1.50 -0.14", "from_the_nearest_atom_with_the_most_spin_Å": 3.55, "neighbours": "7 O at 2.08 to 2.20 Å", "spin_on_each_atom": {"HSE06": -0.002, "DD-PBE0": -0.002, "r²SCAN": -0.002, "PBEsol": 0.0}, "spin_in_its_sphere_in_HSE06": {"d": -0.002}, "isotropic_a_MHz": {"HSE06": -10.8, "DD-PBE0": -10.7, "r²SCAN": -12.5, "PBEsol": -11.4}, "axial_b_MHz": {"HSE06": 0.35, "DD-PBE0": 0.34, "r²SCAN": 0.3, "PBEsol": 0.27}, "principal_values_in_HSE06_MHz": [-11.3, -10.9, -10.1], "axis_of_b_in_HSE06": "-0.39 0.91 0.11"}, {"nucleus": "¹⁷O", "count": 1, "place_Å": "5.54 0.42 -0.88", "from_the_nearest_atom_with_the_most_spin_Å": 4.86, "neighbours": "2 Hf at 2.05 to 2.13 Å and 1 Zr at 2.17 Å", "spin_on_each_atom": {"HSE06": 0.018, "DD-PBE0": 0.02, "r²SCAN": 0.026, "PBEsol": 0.037}, "spin_in_its_sphere_in_HSE06": {"s": 0.001, "p": 0.016}, "isotropic_a_MHz": {"HSE06": -3.57, "DD-PBE0": -3.54, "r²SCAN": -5.44, "PBEsol": -3.3}, "core's_part_of_a_in_HSE06_MHz": 2.62, "axial_b_MHz": {"HSE06": -3.22, "DD-PBE0": -3.5, "r²SCAN": -4.56, "PBEsol": -5.97}, "principal_values_in_HSE06_MHz": [-10.0, -0.41, -0.29], "axis_of_b_in_HSE06": "0.87 0.48 0.11", "quadrupole_coupling_eQVzz/h_MHz": {"HSE06": 1.34, "DD-PBE0": 1.26, "r²SCAN": 1.05, "PBEsol": 0.83}, "η_in_HSE06": 0.52}, {"nucleus": "⁹¹Zr", "count": 1, "place_Å": "0.96 1.44 -2.73", "from_the_nearest_atom_with_the_most_spin_Å": 2.28, "neighbours": "7 O at 2.02 to 2.28 Å", "spin_on_each_atom": {"HSE06": -0.007, "DD-PBE0": -0.007, "r²SCAN": -0.007, "PBEsol": -0.006}, "spin_in_its_sphere_in_HSE06": {"s": -0.002, "d": -0.005}, "isotropic_a_MHz": {"HSE06": 6.19, "DD-PBE0": 5.74, "r²SCAN": 5.6, "PBEsol": 5.08}, "axial_b_MHz": {"HSE06": 0.34, "DD-PBE0": 0.32, "r²SCAN": 0.37, "PBEsol": 0.3}, "principal_values_in_HSE06_MHz": [6.86, 6.06, 5.65], "axis_of_b_in_HSE06": "0.67 0.55 -0.51", "quadrupole_coupling_eQVzz/h_MHz": {"HSE06": -35.8, "DD-PBE0": -35.4, "r²SCAN": -34.0, "PBEsol": -33.1}, "η_in_HSE06": 0.85}, {"nucleus": "⁹¹Zr", "count": 1, "place_Å": "3.47 -1.26 -2.66", "from_the_nearest_atom_with_the_most_spin_Å": 3.55, "neighbours": "7 O at 2.06 to 2.29 Å", "spin_on_each_atom": {"HSE06": -0.002, "DD-PBE0": -0.002, "r²SCAN": -0.002, "PBEsol": -0.001}, "spin_in_its_sphere_in_HSE06": {"s": -0.001, "d": -0.002}, "isotropic_a_MHz": {"HSE06": 3.77, "DD-PBE0": 3.72, "r²SCAN": 3.95, "PBEsol": 4.03}, "axial_b_MHz": {"HSE06": -0.44, "DD-PBE0": -0.46, "r²SCAN": -0.47, "PBEsol": -0.51}, "principal_values_in_HSE06_MHz": [4.32, 4.11, 2.89], "axis_of_b_in_HSE06": "0.31 0.37 0.87", "quadrupole_coupling_eQVzz/h_MHz": {"HSE06": -27.7, "DD-PBE0": -27.7, "r²SCAN": -26.9, "PBEsol": -27.1}, "η_in_HSE06": 0.6}], "agreement_between_methods": {"about": "Each is against HSE06. The overlap is 1 − Σ|s − s′|/Σ(|s| + |s′|) over all atoms, and is 1 where their spins are the same. The counts and the mean are over the shells above that have a principal value of 5 MHz or more in HSE06, and the mean is of the changes' sizes, in the principal value whose axis lies nearest to that of HSE06's largest. DD-PBE0 has nearly HSE06's share of exact exchange in this host, so their agreement is little test.", "DD-PBE0": {"overlap_of_the_atoms'_spins": 0.99, "shells_with_the_same_sign_of_a": "7 of 7", "same_strongest_shell": true, "mean_change_in_the_largest_principal_value_percent": 3}, "r²SCAN": {"overlap_of_the_atoms'_spins": 0.96, "shells_with_the_same_sign_of_a": "7 of 7", "same_strongest_shell": true, "mean_change_in_the_largest_principal_value_percent": 16}, "PBEsol": {"overlap_of_the_atoms'_spins": 0.91, "shells_with_the_same_sign_of_a": "7 of 7", "same_strongest_shell": true, "mean_change_in_the_largest_principal_value_percent": 19}}, "host_crystal": {"space_group": "Pc", "primitive_cell_Å": ["0.0000 5.0511 0.0000", "-0.0077 0.0000 5.0781", "5.2654 0.0000 -0.0080"], "supercell_matrix": [[-2, 1, -1], [1, -2, -1], [-1, -2, 1]], "nearest_image_Å": 12.5}, "run_times": ["a rough start in PBEsol or PBEsol+U, an HSE06 relaxation, and the couplings in HSE06 and then in the three other methods, in VASP (144 atoms): 13,270 s on 16 vCPUs (AMD EPYC)."]}